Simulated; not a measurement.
{"material": "ZrO2 with Gd on 12.5% of the cation sites, Ce on 6.25% of the cation sites and compensating vacancies on 3.12% of the O sites, stress-free", "wanted": "its permittivity, stiffness and piezoelectric constants", "series": ["Fluorite oxides with 4 Gd on cation sites, 2 Ce on cation sites and 2 anion vacancies, in a cell of 32 formula units, stress-free: the host changes", "ZrO2 with 4 X on cation sites, 2 Ce on cation sites and 2 anion vacancies, in a cell of 32 formula units, stress-free: the element X changes", "ZrO2 with 4 Gd on cation sites, 2 X on cation sites and 2 anion vacancies, in a cell of 32 formula units, stress-free: the element X changes", "ZrO2 with 2n Gd on cation sites, n Ce on cation sites and n anion vacancies, in a cell of 32 formula units, stress-free: the number n changes"], "method": "Plane-wave PAW DFT in our DFT code, at 0 K, in a neutral periodic cell of 32 formula units, Zr26Gd4Ce2O62, with a smooth cutoff centred at 570 eV (510 in HSE06). Structures were searched with the learned potential PET-MAD, and relaxed on the forces of r²SCAN+rVV10. The cations are in one fixed quasi-random arrangement. Vacancies and guest anions are on the lowest sites that a search of each stress-free phase found. The search for the tetragonal phase leans against forms in which Hf and Zr lose their eighth bond, so such a form can lie lower. The cell's edges are relaxed and its angles held, but for the monoclinic one. The 4f shell of Gd is held in the core. Values in r²SCAN, PBEsol, LDA and HSE06 are each relaxed again in that functional, on its own lattice. Gaps are between the last filled and the first empty level on four k-points that include Γ, after a search for lower electronic states. Optical permittivities and Born charges are by perturbation theory, on k-points that our DFT code refines. The ions' harmonic response, the stiffness and the Berry phases are by finite differences on the k-point (¼, ¼, ¼), and in HSE06 on those four points.", "definitions": "Permittivities are relative and at fixed strain, stiffnesses are at fixed field, and piezoelectric constants are the proper ones. All are those of one domain, with no part from moving walls, hopping defects or a change of phase. Axes 1, 2 and 3 are x, y and z, which lie along or near each cell's a, b and c. In the polar phase a is the long axis, and c points along the polarisation as counted from the fluorite structure. The tetragonal phase has a cell like the fluorite's, and its fourfold axis is that of its largest shift, which is usually a. d33f is along c, with the plane across it clamped. A mean is a third of the trace. The effective polar frequency is that at which one vibration with all the Born charges' strength would give the ions' part of the permittivity. The shifts are means along axis 3, for a field or a strain along it, and linearity is tested only there. Coordinations are Hoppe's effective ones.", "known_errors": ["Mean errors of r²SCAN+rVV10 against measurements at room temperature, with marks that were set beforehand: monoclinic and polar fluorites' static permittivity, 17% on 4 values (mark 25%); bulk yttria-stabilised zirconia's static permittivity, 21% on 4 values (mark 20%) and 44% on 1 change with doping, which misses; doped tetragonal and cubic films' static permittivity, 41% on 6 values (mark 25%), which misses; yttria-stabilised zirconia's optical permittivity, 9% on 1 value (mark 10%).", "For HfO2 and its alloys alone, the sizes were off by these amounts: static permittivity −31 to +145% (8 values).", "For ZrO2 and its alloys alone, the sizes were off by these amounts: static permittivity −11 to +27% (6 values); optical permittivity +9% (1 value).", "Laboratories differ by up to about half on these permittivities. Stiffnesses, piezoelectric constants, strained films and uncompensated vacancies weren't checked against measurements.", "Against denser k-meshes, in one or two doped cells, the semilocal permittivities, stiffnesses and e33 moved by 0.2% at most, and the shears' e by under 2%, but the one k-point splits tetragonal HfO2's two equal principal values by up to 6%.", "In 16 polar cells VASP, along our DFT code's patterns of shifts, differed on average by 2.9% in the ions' part of ε33, 3.7% in e33 and 0.6% in C33.", "In 3 doped hafnias, the standard deviation between two or three quasi-random arrangements was 0 to 2% in the monoclinic phase's mean static permittivity, 1 to 5% in the polar one's, 18 to 39% in the tetragonal one's and 7 to 43% in e33.", "In 5 doped zirconias, the standard deviation between two or three quasi-random arrangements was 0 to 1% in the monoclinic phase's mean static permittivity, 1 to 10% in the polar one's, 2 to 7% in the tetragonal one's and 3 to 32% in e33."], "doubts": ["Some of these results are doubtful; see the notes after them."], "phases": {"polar orthorhombic (Pca2₁)": {"not_found": "It distorted past our own limits for counting it as that phase, or changed its variant. It ended 0.30 Å rms from the pure polar phase, with 7 atoms over 0.7 Å from its sites, and 41% of the way to the tetragonal phase."}, "tetragonal (P4₂/nmc)": {"mean_static_permittivity": {"r²SCAN+rVV10": 34.2, "r²SCAN": 31.3, "PBEsol": 35.9, "LDA": 32.1, "HSE06": 29.2}, "static_permittivity's_principal_values": {"r²SCAN+rVV10": [25.7, 33.7, 43.2], "r²SCAN": [25.6, 29.7, 38.6], "PBEsol": [27.6, 35.9, 44.1], "LDA": [26.8, 32.7, 36.7], "HSE06": [24.7, 28.2, 34.7]}, "mean_optical_permittivity": {"r²SCAN+rVV10": 5.08, "r²SCAN": 5.02, "PBEsol": 5.56, "LDA": 5.57, "HSE06": 4.62}, "Hill_bulk_and_shear_moduli_GPa": {"r²SCAN+rVV10": [186, 67]}, "gap_eV": {"r²SCAN+rVV10": 2.34, "r²SCAN": 2.14, "PBEsol": 2.09, "LDA": 2.17, "HSE06": 3.83}, "lattice_constants_A": {"r²SCAN+rVV10": [5.169, 5.151, 5.195], "r²SCAN": [5.182, 5.175, 5.235], "PBEsol": [5.154, 5.137, 5.174], "LDA": [5.113, 5.096, 5.12], "HSE06": [5.165, 5.16, 5.22]}, "share_of_Hf_and_Zr_with_eight_bonds_of_those_that_vacancies_allow": {"r²SCAN+rVV10": 0.77, "r²SCAN": 0.46, "PBEsol": 0.77, "LDA": 0.82, "HSE06": 0.36}, "what_explains_them_in_r²SCAN+rVV10": {"volume_per_cation_site_A3": 34.58, "density_g_per_cm3": 6.411, "by_element": {"Gd": {"coordination": 7.5, "bond_A": 2.347, "bader_charge_e": 2.22, "mean_born_charge_e": 4.06, "shift_against_O_pm_per_MV_per_cm": 0.74}, "Zr": {"coordination": 6.7, "bond_A": 2.155, "bader_charge_e": 2.69, "mean_born_charge_e": 5.42, "shift_against_O_pm_per_MV_per_cm": 0.84}, "Ce": {"coordination": 7.7, "bond_A": 2.31, "bader_charge_e": 2.41, "mean_born_charge_e": 5.29, "shift_against_O_pm_per_MV_per_cm": 0.79}, "O": {"coordination": 3.5, "bond_A": 2.182, "bader_charge_e": -1.35, "mean_born_charge_e": -2.7}}, "largest_shear_stress_that_the_held_shape_leaves_GPa": 0.5, "anions'_mean_tetragonal_shift_along_a_b_c_A": [0.09, 0.06, 0.15], "vacancies'_and_guest_anions'_sites": [{"what": "anion vacancy", "bonded_sites": ["Gd", "Zr", "Zr", "Zr"], "nearest_dopant_A": 2.4, "nearest_vacancy_A": 5.8}, {"what": "anion vacancy", "bonded_sites": ["Zr", "Zr", "Zr", "Zr"], "nearest_dopant_A": 4.1, "nearest_vacancy_A": 5.8}], "effective_polar_frequency_per_cm": 244, "ions'_part_of_the_permittivity_33": {"linear": 20.9, "between fields of ±1 MV/cm": 21.0}}}, "monoclinic (P2₁/c)": {"mean_static_permittivity": {"r²SCAN+rVV10": 20.8, "r²SCAN": 21.1, "PBEsol": 21.3, "LDA": 20.3, "HSE06": 20.2}, "static_permittivity's_principal_values": {"r²SCAN+rVV10": [18.5, 20.6, 23.2], "r²SCAN": [18.7, 21.1, 23.3], "PBEsol": [19.0, 21.3, 23.6], "LDA": [18.3, 20.0, 22.5], "HSE06": [18.0, 20.3, 22.2]}, "mean_optical_permittivity": {"r²SCAN+rVV10": 4.82, "r²SCAN": 4.8, "PBEsol": 5.24, "LDA": 5.24, "HSE06": 4.42}, "Hill_bulk_and_shear_moduli_GPa": {"r²SCAN+rVV10": [175, 75]}, "gap_eV": {"r²SCAN+rVV10": 2.19, "r²SCAN": 2.18, "PBEsol": 1.97, "LDA": 1.99, "HSE06": 3.98}, "lattice_constants_A": {"r²SCAN+rVV10": [5.394, 5.224, 5.234], "r²SCAN": [5.412, 5.241, 5.248], "PBEsol": [5.378, 5.219, 5.231], "LDA": [5.331, 5.177, 5.191], "HSE06": [5.398, 5.234, 5.231]}, "what_explains_them_in_r²SCAN+rVV10": {"angles_deg": [90.0, 90.0, 98.4], "volume_per_cation_site_A3": 36.48, "density_g_per_cm3": 6.079, "by_element": {"Gd": {"coordination": 6.7, "bond_A": 2.313, "bader_charge_e": 2.21, "mean_born_charge_e": 4.04, "shift_against_O_pm_per_MV_per_cm": 0.64}, "Zr": {"coordination": 6.4, "bond_A": 2.137, "bader_charge_e": 2.67, "mean_born_charge_e": 5.26, "shift_against_O_pm_per_MV_per_cm": 0.62}, "Ce": {"coordination": 6.7, "bond_A": 2.274, "bader_charge_e": 2.4, "mean_born_charge_e": 5.36, "shift_against_O_pm_per_MV_per_cm": 0.68}, "O": {"coordination": 3.3, "bond_A": 2.159, "bader_charge_e": -1.34, "mean_born_charge_e": -2.64}}, "vacancies'_and_guest_anions'_sites": [{"what": "anion vacancy", "bonded_sites": ["Gd", "Zr", "Zr"], "nearest_dopant_A": 2.2, "nearest_vacancy_A": 6.3}, {"what": "anion vacancy", "bonded_sites": ["Zr", "Zr", "Zr"], "nearest_dopant_A": 3.6, "nearest_vacancy_A": 6.3}], "effective_polar_frequency_per_cm": 321, "ions'_part_of_the_permittivity_33": {"linear": 15.8, "between fields of ±1 MV/cm": 15.8}}}}, "changes": {"from": "ZrO2, stress-free", "the tetragonal phase's mean static permittivity": {"r²SCAN+rVV10": -14.5, "r²SCAN": -25.5, "PBEsol": -15.6, "LDA": -8.1, "HSE06": -23.1, "methods_agree_on_the_sign": "yes"}, "the monoclinic phase's mean static permittivity": {"r²SCAN+rVV10": 1.0, "r²SCAN": 1.0, "PBEsol": 0.7, "LDA": 0.8, "HSE06": 1.0, "methods_agree_on_the_sign": "yes"}}, "r²SCAN+rVV10_structure_of_the_tetragonal_phase": {"cell_A": [[10.339, 0.0, 0.0], [0.0, 10.303, 0.0], [0.0, 0.0, 10.39]], "fractional_positions": {"Gd": "0.0021 0.0043 0.9981; 0.4925 0.5139 0.4953; 0.5035 0.7495 0.7520; 0.7516 0.5019 0.2483", "Zr": "0.0034 0.9963 0.4987; 0.0067 0.2424 0.2569; 0.9899 0.2401 0.7390; 0.0062 0.4997 0.9992; 0.9968 0.4958 0.5039; 0.9952 0.7545 0.2520; 0.0070 0.7529 0.7493; 0.2529 0.9971 0.2521; 0.2495 0.9953 0.7569; 0.2485 0.2517 0.0026; 0.2515 0.2558 0.5093; 0.2515 0.5007 0.7555; 0.2485 0.7511 0.9984; 0.2479 0.7498 0.5101; 0.5036 0.9959 0.0019; 0.4872 0.0161 0.5127; 0.4902 0.2408 0.7622; 0.4930 0.5085 0.0042; 0.4908 0.7528 0.2431; 0.7617 0.0066 0.2350; 0.7551 0.9924 0.7541; 0.7552 0.2602 0.9920; 0.7586 0.2390 0.4867; 0.7660 0.5060 0.7662; 0.7530 0.7424 0.0076; 0.7632 0.7339 0.5158", "Ce": "0.2410 0.5009 0.2521; 0.5020 0.2466 0.2497", "O": "0.1461 0.1289 0.1154; 0.1207 0.1144 0.3555; 0.1138 0.1323 0.5996; 0.1229 0.1329 0.8489; 0.1030 0.3752 0.1424; 0.1252 0.3681 0.4036; 0.1116 0.3813 0.6522; 0.1531 0.3885 0.9044; 0.1317 0.6291 0.1027; 0.1015 0.6225 0.3625; 0.1257 0.6287 0.6058; 0.1150 0.6202 0.8528; 0.1195 0.8758 0.1527; 0.1317 0.8729 0.3975; 0.1239 0.8825 0.6455; 0.1340 0.8674 0.8868; 0.3902 0.1044 0.1443; 0.3646 0.1326 0.3992; 0.3679 0.1173 0.6473; 0.3741 0.1388 0.8982; 0.3641 0.3680 0.1132; 0.3720 0.3766 0.3696; 0.3728 0.3651 0.6249; 0.4001 0.3913 0.8639; 0.3857 0.6194 0.1327; 0.3597 0.6465 0.3795; 0.3663 0.6226 0.6370; 0.3628 0.6321 0.8898; 0.3661 0.8657 0.1109; 0.4058 0.8968 0.3606; 0.3679 0.8776 0.6094; 0.3792 0.8940 0.8665; 0.6417 0.1272 0.0949; 0.6272 0.0881 0.3671; 0.6025 0.1818 0.5988; 0.6036 0.0909 0.8413; 0.6134 0.3792 0.1054; 0.6330 0.3671 0.3907; 0.6549 0.3448 0.8338; 0.6252 0.6406 0.1201; 0.6179 0.6809 0.3802; 0.6462 0.6064 0.6274; 0.6251 0.5989 0.8789; 0.6109 0.8924 0.1628; 0.6318 0.8950 0.6125; 0.6340 0.8621 0.9034; 0.8820 0.1373 0.1387; 0.8771 0.1145 0.3839; 0.8662 0.1154 0.6309; 0.8591 0.1322 0.8746; 0.8630 0.3849 0.0940; 0.8873 0.3619 0.3627; 0.8473 0.3723 0.6098; 0.9061 0.3827 0.8551; 0.8903 0.6327 0.1393; 0.8664 0.6139 0.4037; 0.8884 0.6203 0.6474; 0.8704 0.6257 0.8946; 0.8603 0.8772 0.1106; 0.8603 0.8667 0.3587; 0.8844 0.8663 0.6066; 0.8774 0.8728 0.8512"}}, "notes_on_the_results": {"doubts": ["In r²SCAN+rVV10, r²SCAN, PBEsol and HSE06 the tetragonal cell has distorted with the cell's own period, and only 36 to 77% of the Hf and Zr that could have eight bonds keep them. That can halve its permittivity."]}, "run_times": ["one phase's search with PET-MAD, and its r²SCAN+rVV10 relaxations in our DFT code, 6 runs (94 atoms): 1,215 to 4,920 s each on 8 vCPUs (AMD EPYC).", "r²SCAN+rVV10 relaxations and responses to fields and strains, for 2 phases, in our DFT code (94 atoms): 1,784 s on 16 vCPUs (AMD EPYC).", "the phases relaxed again in r²SCAN, in our DFT code, with steps from PET-MAD (94 atoms): 240 s on 8 vCPUs (AMD EPYC).", "r²SCAN relaxations and responses to fields and strains, for 2 phases, in our DFT code (94 atoms): 975 s on 16 vCPUs (AMD EPYC).", "the phases relaxed again in PBEsol, in our DFT code, with steps from PET-MAD (94 atoms): 124 s on 8 vCPUs (AMD EPYC).", "PBEsol relaxations and responses to fields and strains, for 2 phases, in our DFT code (94 atoms): 1,700 s on 16 vCPUs (Intel Xeon).", "the phases relaxed again in LDA, in our DFT code, with steps from PET-MAD (94 atoms): 152 s on 8 vCPUs (AMD EPYC).", "LDA relaxations and responses to fields and strains, for 2 phases, in our DFT code (94 atoms): 658 s on 16 vCPUs (AMD EPYC).", "HSE06 relaxations and responses to fields and strains, for 2 phases, in our DFT code (94 atoms): 280 s on one H200."]}